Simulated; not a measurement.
{"formula": "SrBi2Ta2O9", "space_group": "Cmc2_1", "property": "shifts of the vibrations at Γ with pressure", "method": {"name": "harmonic modes at Γ, from force constants by perturbation theory in r²SCAN, in cells with 2% less and more volume, with the shape and atoms relaxed", "program": "The DFT code, with our own scripts for the modes and their slopes", "known_error": "In our tests on 14 insulators without moments, half of 62 measured slopes, all under 10 cm⁻¹ per GPa, were met within 0.4, and nine in ten within 1.1."}, "notes": ["A Grüneisen parameter is −d ln ν/d ln V, and a slope is that times the frequency over the bulk modulus, both at zero pressure and 0 K.", "Under 50 cm⁻¹ neither a Grüneisen parameter nor a slope counts as a value, since a small error in the forces can change them much.", "In our tests, two codes' Grüneisen parameters differed by up to 0.15 for lines above 170 cm⁻¹, and mostly by up to 0.4 for those from 90 to 150, and none under 90 was compared. For a line near 90 cm⁻¹ that pressure softens fast, they were −5.9 and −4.4.", "Polar modes are taken at their transverse frequencies.", "The vibrations are calculated without spin–orbit coupling, which can shift them with such heavy atoms."], "values": {"highest_mode_slope_cm-1_per_GPa": 7.8, "highest_mode_gruneisen_parameter": 0.7, "least_gruneisen_parameter_of_modes_from_50_cm-1": null, "modes": [{"frequency_cm-1": 37, "symmetry": "B2", "allowed_in": "Raman and infrared", "gruneisen_parameter": null, "slope_cm-1_per_GPa": null, "kinetic_energy_and_motion": "Bi 59%, Ta 25%"}, {"frequency_cm-1": 314, "symmetry": "A1", "allowed_in": "Raman and infrared", "gruneisen_parameter": 0.43, "slope_cm-1_per_GPa": 1.6, "kinetic_energy_and_motion": "O 73%, Ta 24%"}, {"frequency_cm-1": 353, "symmetry": "A1", "allowed_in": "Raman and infrared", "gruneisen_parameter": -0.07, "slope_cm-1_per_GPa": -0.3, "kinetic_energy_and_motion": "O 95%"}, {"frequency_cm-1": 404, "symmetry": "A1", "allowed_in": "Raman and infrared", "gruneisen_parameter": -0.49, "slope_cm-1_per_GPa": -2.4, "kinetic_energy_and_motion": "O 98%"}, {"frequency_cm-1": 424, "symmetry": "A1", "allowed_in": "Raman and infrared", "gruneisen_parameter": 0.18, "slope_cm-1_per_GPa": 0.9, "kinetic_energy_and_motion": "O 91%"}, {"frequency_cm-1": 462, "symmetry": "A1", "allowed_in": "Raman and infrared", "gruneisen_parameter": 0.42, "slope_cm-1_per_GPa": 2.4, "kinetic_energy_and_motion": "O 95%"}, {"frequency_cm-1": 588, "symmetry": "A1", "allowed_in": "Raman and infrared", "gruneisen_parameter": 1.04, "slope_cm-1_per_GPa": 7.3, "kinetic_energy_and_motion": "O 99%; stretches Ta–O"}, {"frequency_cm-1": 643, "symmetry": "A1", "allowed_in": "Raman and infrared", "gruneisen_parameter": 1.37, "slope_cm-1_per_GPa": 10.6, "kinetic_energy_and_motion": "O 99%; stretches Ta–O"}, {"frequency_cm-1": 779, "symmetry": "A1", "allowed_in": "Raman and infrared", "gruneisen_parameter": 0.59, "slope_cm-1_per_GPa": 5.5, "kinetic_energy_and_motion": "O 93%; stretches Ta–O"}, {"frequency_cm-1": 922, "symmetry": "A2", "allowed_in": "Raman", "gruneisen_parameter": 0.7, "slope_cm-1_per_GPa": 7.8, "kinetic_energy_and_motion": "O 100%; stretches Ta–O"}], "other_modes_as_cm-1_and_gruneisen_parameter": [[51, -1.4], [70, -0.1], [75, -0.5], [79, 0.6], [105, 0.6], [116, 1.3], [117, -0.4], [128, 0.6], [132, 0.8], [136, 0.1], [137, 1.0], [141, 1.7], [145, 0.7], [146, 1.1], [147, 1.1], [153, 1.2], [159, 1.9]], "bulk_modulus_GPa": 83, "percent_change_of_axes_for_1_percent_of_volume": {"a": 0.53, "b": 0.17, "c": 0.29}}, "structure": {"cell": {"a": 25.135, "b": 5.552, "c": 5.558}, "sites": [["Sr", "4a", 0, 0.2479, 0], ["Bi", "8b", 0.1999, 0.2819, 0.0868], ["Ta", "8b", 0.0833, 0.2521, 0.497], ["O", "4a", 0, 0.2068, 0.4828], ["O", "8b", 0.0675, 0.491, 0.7453], ["O", "8b", 0.0836, 0.0133, 0.2252], ["O", "8b", 0.1567, 0.3169, 0.4772], ["O", "8b", 0.2502, 0.0203, 0.2955]], "relaxed_in": "r²SCAN", "starting_structure": "a measured one from the Crystallography Open Database"}, "ground_state": {"method": "r²SCAN", "program": "dft", "energy_above_hull_meV_per_atom": 0, "magnetic_order": "none"}, "notes_on_the_results": {"notes": ["The lines at 53, 68, 72, 77, 78 and 96 cm⁻¹ move too unevenly on the two sides to have a single slope. Squeezing and stretching give Grüneisen parameters of −1.12 and −5.43 at 53 cm⁻¹; 1.83 and −4.42 at 68 cm⁻¹; 0.37 and −2.21 at 72 cm⁻¹; −0.31 and −2.43 at 77 cm⁻¹; 3.26 and 1.31 at 78 cm⁻¹; 0.69 and −1.83 at 96 cm⁻¹. Any other figure for such a line is the mean of the two sides', and counts as no value.", "47 more frequencies, from 159 to 921 cm⁻¹, aren't listed.", "A separate calculation of its harmonic spectrum, by frozen waves, found no imaginary mode at its own wavevectors.", "The remaining notes are on the crystal's structure and ground state.", "Without spin–orbit coupling, a wide gap in r²SCAN of an oxide of Bi is typically within about 10% of the measured edge of absorption."]}, "run_times": {"this_property": ["r²SCAN relaxation in a fixed cell, 6 runs (28 atoms, 100 k-points): from 36 s (3 steps) to 5.1 min (14 steps) on 16 vCPUs (AMD EPYC), summing to 17 min.", "r²SCAN DFPT Γ-point phonons with their ground state, 3 runs (28 atoms, 48 k-points): 24 to 32 min each on 16 vCPUs (AMD EPYC), summing to 84 min.", "Together these used 27 vCPU-hours."]}}